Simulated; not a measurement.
{"formula": "Ag2Zn(CO3)2", "space_group": "C2/m", "property": "refractive index and optical absorption", "method": {"name": "r²SCAN by independent particles, moved to HSE06's gap, without excitons, local fields, phonons or spin–orbit coupling", "program": "dft", "known_error": "In our tests on 54 crystals with direct gaps over 1.2 eV, it missed the refractive index measured below the gap by 3% on average, while Abbe numbers were about a quarter too high, and absorption near the edge was often only half the measured."}, "notes": ["Local fields, which are strong in a molecule or a molecular ion, would lower the index most along its bonds, and can halve the birefringence, though they hardly changed a carbonate's.", "The onsets share the error of HSE06's gap. In our tests on 80 compounds of Cu or Ag, HSE06 missed the measured gap by 0.35 eV on average, and was usually too narrow.", "The remaining notes are on the crystal's structure and ground state.", "r²SCAN puts Cu's and Ag's filled d levels too high, so such a compound's gap is typically 0.8 to 1.5 eV too narrow, and can close."], "structure": {"cell": {"a": 8.731, "b": 5.04, "c": 6.39, "beta": 119.42}, "sites": [["Ag", "4i", 0.1896, 0, 0.6374], ["Zn", "2a", 0, 0, 0], ["C", "4i", 0.4354, 0, 0.2215], ["O", "4i", 0.2798, 0, 0.1867], ["O", "8j", 0.0205, 0.2801, 0.2477]], "relaxed_in": "r²SCAN", "starting_structure": "a calculated one from the Alexandria database"}, "values": {"refractive_index_at_long_wavelengths": 1.83, "electronic_permittivity": 3.36, "refractive_index_at_589_nm": 1.86, "refractive_index_at_589_nm_by_polarisation": {"at 17° from c": 1.73, "along b": 1.92, "at 13° from a": 1.93}, "birefringence_at_long_wavelengths": 0.194, "birefringence_at_589_nm": 0.209, "abbe_number": 41, "onset_of_direct_absorption_at_1_per_μm_eV": 4.14, "onset_above_band_gap_eV": 1.01, "onset_of_direct_absorption_at_10_per_μm_eV": 5.97, "direct_absorption_at_589_nm_per_μm": 0, "efficiency_of_an_ideal_solar_cell_0.5_μm_thick_by_direct_absorption_percent": 0.1}, "ground_state": {"method": "r²SCAN", "program": "dft", "energy_above_hull_meV_per_atom": 73, "magnetic_order": "none"}, "notes_on_the_results": {"notes": ["Every transition is moved up by 1.28 eV, which makes the least direct gap 3.55 eV, as in HSE06. The band gap in HSE06 is 3.12 eV, and without phonons nothing is absorbed between the two.", "The transition across r²SCAN's least direct gap, at Γ, is forbidden or nearly so: its Kane energy 2|p|²/m is under 0.01 eV. The first transition at that point whose mean Kane energy is 1 eV or more lies 2.15 eV higher.", "Direct absorption that is under 1 per μm, but can still matter in a thick piece, begins at the least direct gap of 3.55 eV.", "Some polarisation reaches 1 per μm at 3.97 eV, and at 4.89 eV all of them do, a spread of 0.91 eV. The first polarisation lies along b and the last at 17° from c, 90° apart.", "Up to 11 eV, the mean ε₂, smoothed by 0.1 eV, has peaks of 3.7 at 8.3 eV and 3.1 at 9.7 eV.", "Sunlight (AM1.5G) offers 1.3 mA/cm² above the band gap of 3.12 eV, of which a film 500 nm thick on a mirror, with no reflection at its front, absorbs 0.0 by direct transitions. With only the radiative loss of a perfect absorber with that gap, a film's efficiency would be 0.1%. With so indirect a gap a real film also absorbs with a phonon's help, as silicon does, and could be far more efficient."]}, "run_times": {"this_property": ["HSE06 single point with band energies (11 atoms, 100 k-points, bands at 5 k-points): 17 s on 16 vCPUs (AMD EPYC).", "r²SCAN single point with independent-particle optics (11 atoms, 144 k-points, 77 bands, k·p interpolation between the k-points): 48 s on 4 vCPUs (AMD EPYC).", "r²SCAN single point with independent-particle optics (11 atoms, 144 k-points, 1 k-point for the optics, 16 empty bands): 14 s on 4 vCPUs (AMD EPYC).", "Together these used 8.7 vCPU-minutes."]}}